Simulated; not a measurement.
{"formula": "ZrCuIn", "space_group": "P6_3mc", "property": "optical response and colour of a metal", "method": {"name": "r²SCAN", "program": "dft", "known_error": "In our tests on 21 metals, its reflectance near 633 nm missed the measured one by 4 percentage points in the median, but by 19 to 28 in copper, TiN and AuAl₂, and in an earlier test by 38 in VN."}, "notes": ["The spectrum is that of independent particles, without local fields or spin–orbit coupling. The free electrons' damping isn't calculated, but taken as 0.1 eV. The transitions between bands are smeared by 0.1 eV, and their lifetimes, which would smooth peaks and dips, are left out.", "A reflectance is a flat surface's at normal incidence, and the colour is that of its mirror reflection in daylight. They and ε are means over polarisations. The film is free-standing and has that mean ε, and the sunlight is AM1.5G. The sphere is far smaller than the wavelength, and a value for a range is a mean over photon energy.", "r²SCAN puts the filled d bands of Cu too high, so any transitions from them begin too low, in a true metal by some tenths of an eV.", "The lowest plasmon is taken as the first energy at which ε₁ rises through zero with an ε₂ under 2, or under 5 if that zero is sharp. The strongest peak of energy loss can lie far higher. Over 8 eV ε₁ often grazes zero, so the plasmon can be many eV wide, and another zero could have counted. Its energy hasn't been tested against measurement."], "structure": {"cell": {"a": 4.411, "c": 6.769}, "sites": [["Zr", "2a", 0, 0, 0], ["Cu", "2b", "1/3", "2/3", 0.173], ["In", "2b", "1/3", "2/3", 0.764]], "relaxed_in": "r²SCAN", "starting_structure": "a calculated one from the Alexandria database"}, "values": {"unscreened_plasma_energy_of_free_electrons_eV": 2.24, "least_unscreened_plasma_energy_over_polarisations_eV": 1.8, "polarisation_of_plasmon_and_onset": "across c", "lowest_plasmon_eV": 13.15, "interband_onset_eV": null, "reflectance_percent": {"450 nm": 49, "550 nm": 49, "633 nm": 48, "650 nm": 49}, "permittivity_at_633_nm": {"ε1": 5.2, "ε2": 18}, "interband_ε2": {"0.5 eV": 9.8, "0.75 eV": 36, "1 eV": 26, "1.25 eV": 28, "1.5 eV": 27, "2 eV": 18, "3 eV": 11, "5 eV": 12}, "colour_CIELAB": {"L*": 75, "a*": -2, "b*": 0, "C*": 2}, "sunlight_absorbed_by_an_opaque_piece_percent": 48, "daylight_through_a_10_nm_film_percent": 24, "width_of_hyperbolic_range_eV": 0.0, "absorption_of_a_small_sphere_in_water_um2_per_um3": {"400 to 700 nm": 15, "700 to 1350 nm": 4.7}, "mean_interband_ε2_from_800_to_2500_nm": 28}, "ground_state": {"method": "r²SCAN", "program": "dft", "energy_above_hull_meV_per_atom": 21, "magnetic_order": "none"}, "notes_on_the_results": {"notes": ["The free electrons' plasma energy is 2.24 eV (2.4 across c and 1.8 along c). The plasmon is given for light polarised across c, where the crystal conducts best. That polarisation's ε₁ first rises through zero at 0.35 eV, but with an ε₂ of 13 that is too damped to count as a plasmon. The lowest zero that is sharp, or has little loss, is the plasmon at 13.15 eV.", "Up to 8 eV, the mean ε₂ of the transitions between bands has local peaks of 36 at 0.8 eV, 30 at 1.4 eV, 16 at 5.4 eV and 7.0 at 6.7 eV. For light polarised across c, the ε₂ of the transitions between bands is already over 1 at 0.3 eV, the lowest energy that is looked at, so no onset is given. A clear window, in which it stays under 1 just above the plasmon, is looked for only where the plasmon lies under 5 eV.", "At 633 nm, depending on the polarisation, it reflects 47% across c and 52% along c, a contrast of 5 points.", "Between 0.5 and 5 eV, a small sphere of it in water absorbs with its most prominent peak at 4.21 eV, where its cross-section for each volume is 34 μm² per μm³ and ε is −0.32 + 8.6i for the polarisation that absorbs most. The sphere's plasmon needs ε₁ near −3.5 and a small ε₂.", "From 2.56 eV to 3.09 eV, ε₁ is negative for one polarisation and positive for another, and that is the widest of several such stretches. But to count as hyperbolic it has to be larger in size than ε₂ in both, and no such range is 0.05 eV wide. Within that stretch it comes nearest at 2.99 eV, where ε is 1.5 + 11i across c and −1.5 + 11i along c.", "The remaining notes are on the crystal's structure and ground state.", "Another structure of this formula, one built by analogy with a form of ZrAuIn, in space group F-43m, lies 15 meV per atom below the crystal."]}, "run_times": {"this_property": ["r²SCAN single point with independent-particle optics (6 atoms, 700 k-points, 89 bands, k·p interpolation between the k-points): 58 s on 4 vCPUs (Intel Xeon)."]}}